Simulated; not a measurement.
{"formula": "Gd2W2O9", "space_group": "P2_1/c", "property": "a calculation that gave no result", "of": {"calculation": "the dielectric response"}, "method": {"name": "the dielectric response, for the crystal as relaxed in r²SCAN", "program": "dft"}, "notes": ["Perturbation theory here doesn't take r²SCAN with spin. So this calculation moves atoms for the vibrations and the Born charges, and takes the electronic permittivity from HSE06, or failing that from PBEsol. It also repeats the whole in PBEsol, for comparison.", "The remaining notes are on the crystal's structure and ground state.", "In a wide-gap oxide of Ti, V, Nb, Ta, Mo or W, the gap in r²SCAN is typically 0 to 15% below the measured edge of absorption, by our tests.", "r²SCAN can choose the wrong magnetic order, or give one to a crystal that really has none."], "caution": "The crystal's structure or ground state is in some doubt; see the notes after the results.", "structure": {"cell": {"a": 7.579, "b": 9.726, "c": 9.19, "beta": 107.8}, "sites": [["Gd", "4e", 0.2107, 0.0474, 0.43], ["Gd", "4e", 0.2723, 0.0574, 0.8429], ["W", "4e", 0.0765, 0.7231, 0.4633], ["W", "4e", 0.4336, 0.7551, 0.7657], ["O", "4e", 0.0037, 0.0933, 0.1806], ["O", "4e", 0.0538, 0.1047, 0.6075], ["O", "4e", 0.0919, 0.2062, 0.931], ["O", "4e", 0.2366, 0.6341, 0.1439], ["O", "4e", 0.2455, 0.6848, 0.8643], ["O", "4e", 0.273, 0.6208, 0.5801], ["O", "4e", 0.3955, 0.2136, 0.3362], ["O", "4e", 0.4433, 0.0927, 0.6553], ["O", "4e", 0.489, 0.1153, 0.0909]], "relaxed_in": "r²SCAN", "starting_structure": "a calculated one from the Materials Project"}, "ground_state": {"method": "r²SCAN", "program": "dft", "energy_above_hull_meV_per_atom": 0, "magnetic_order": "antiferromagnetic", "kind_of_order_is_decided_in_this_method": false}, "notes_on_the_results": {"notes": ["The electrons settled in another magnetic state.", "The remaining notes are on the crystal's structure and ground state.", "Learned potentials relaxed some other structures of this formula and put them higher, and DFT didn't calculate them, so one may still be lower.", "The magnetic order is undecided, since the lowest states are too close to rank with confidence."]}, "run_times": {"this_calculation": ["r²SCAN single point with Berry-phase polarisation, 10 runs (52 atoms, 3×3×3 k-mesh, spin-polarised): 6.4 to 44 min each on 16 vCPUs (AMD EPYC), summing to 2.4 h."]}}